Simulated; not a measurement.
{"series": "Mo on C's site in 4H-SiC, at each charge, as a scatterer of heat", "what_changes": "the charge", "about": "These values are gathered from the members' own records, and the series may have further members that aren't given here. A pair of members is compared in the methods that have both. The methods disagree on it if two put it in opposite orders, each by more than any stated margin, and it's otherwise too close to tell if one is within that margin. Signs are counted likewise. A percentage is null where the mean size is within the margin. Agreement between methods doesn't show that they're right.", "quantities": [{"quantity": "the thermal resistivity that 1e20 defects per cm³ add at 300 K, in m K/kW", "methods_and_checks": ["Each value is from VASP's force constants in that method, our T-matrix for one defect, and phono3py's Boltzmann equation, with our own sum over the three lowest branches. HSE06 and PBEsol take part of their force constants from r²SCAN, so the three aren't independent. Scattering by free carriers is left out, and for dopants that give them the measured added resistivity is typically four times r²SCAN's. For other impurities r²SCAN's is typically off by a factor of 1.6, either way. Both missed our pass mark of 1.5. Defects nearly always lower the conductivity, so the tally of signs says little here."], "members": [{"member": "a charge of +2", "note": "It's at 2b (0.3333, 0.6667, 0.4381). In r²SCAN the guest has moved 1.5 Å off the site of the C that it replaces, so it isn't a plain substitution, and is more like an interstitial beside a vacancy.", "r²SCAN": 6.69, "HSE06": 6.43, "PBEsol": 7.16}, {"member": "a charge of 0", "note": "It's at 2b (0.3333, 0.6667, 0.4381). In r²SCAN the guest has moved 1.1 Å off the site of the C that it replaces, so it isn't a plain substitution, and is more like an interstitial beside a vacancy.", "r²SCAN": 5.56, "HSE06": 5.29, "PBEsol": 5.91}], "agreement": {"all methods": {"on_each_member's_sign": {"agree": 2, "disagree": 0}, "on_each_pair's_order": {"agree": 1, "disagree": 0}}, "HSE06 against r²SCAN": {"on_each_member's_sign": {"agree": 2, "disagree": 0}, "on_each_pair's_order": {"agree": 1, "disagree": 0}, "mean_difference": -0.265, "mean_absolute_difference_as_percent_of_the_mean_size": 4.3, "mean_absolute_difference_in_changes_between_members_as_percent_of_their_mean_size": 0.9}, "PBEsol against r²SCAN": {"on_each_member's_sign": {"agree": 2, "disagree": 0}, "on_each_pair's_order": {"agree": 1, "disagree": 0}, "mean_difference": 0.41, "mean_absolute_difference_as_percent_of_the_mean_size": 6.7, "mean_absolute_difference_in_changes_between_members_as_percent_of_their_mean_size": 10.6}}}, {"quantity": "the fall in the conductivity, as a mean over directions, at 300 K with 1e20 defects per cm³, in per cent", "methods_and_checks": ["Each value is from VASP's force constants in that method, our T-matrix for one defect, and phono3py's Boltzmann equation, with our own sum over the three lowest branches. HSE06 and PBEsol take part of their force constants from r²SCAN, so the three aren't independent. Scattering by free carriers is left out, and for dopants that give them the measured added resistivity is typically four times r²SCAN's. For other impurities r²SCAN's is typically off by a factor of 1.6, either way. Both missed our pass mark of 1.5. Defects nearly always lower the conductivity, so the tally of signs says little here."], "members": [{"member": "a charge of +2", "note": "It's at 2b (0.3333, 0.6667, 0.4381). In r²SCAN the guest has moved 1.5 Å off the site of the C that it replaces, so it isn't a plain substitution, and is more like an interstitial beside a vacancy.", "r²SCAN": 73.4, "HSE06": 74.5, "PBEsol": 74.8}, {"member": "a charge of 0", "note": "It's at 2b (0.3333, 0.6667, 0.4381). In r²SCAN the guest has moved 1.1 Å off the site of the C that it replaces, so it isn't a plain substitution, and is more like an interstitial beside a vacancy.", "r²SCAN": 69.6, "HSE06": 70.6, "PBEsol": 71.0}], "agreement": {"margin": 1.0, "all methods": {"on_each_member's_sign": {"agree": 2, "disagree": 0}, "on_each_pair's_order": {"agree": 1, "disagree": 0}}, "HSE06 against r²SCAN": {"on_each_member's_sign": {"agree": 2, "disagree": 0}, "on_each_pair's_order": {"agree": 1, "disagree": 0}, "mean_difference": 1.05, "mean_absolute_difference_as_percent_of_the_mean_size": 1.5, "mean_absolute_difference_in_changes_between_members_as_percent_of_their_mean_size": 2.6}, "PBEsol against r²SCAN": {"on_each_member's_sign": {"agree": 2, "disagree": 0}, "on_each_pair's_order": {"agree": 1, "disagree": 0}, "mean_difference": 1.4, "mean_absolute_difference_as_percent_of_the_mean_size": 2.0, "mean_absolute_difference_in_changes_between_members_as_percent_of_their_mean_size": 0.0}}}, {"quantity": "the guest's mean stiffness against being moved alone, as a change in per cent from that of the atom that it replaces", "methods_and_checks": ["Each value is from VASP's force constants in that method, our T-matrix for one defect, and phono3py's Boltzmann equation, with our own sum over the three lowest branches. HSE06 and PBEsol take part of their force constants from r²SCAN, so the three aren't independent. Scattering by free carriers is left out, and for dopants that give them the measured added resistivity is typically four times r²SCAN's. For other impurities r²SCAN's is typically off by a factor of 1.6, either way. Both missed our pass mark of 1.5."], "members": [{"member": "a charge of +2", "note": "It's at 2b (0.3333, 0.6667, 0.4381). In r²SCAN the guest has moved 1.5 Å off the site of the C that it replaces, so it isn't a plain substitution, and is more like an interstitial beside a vacancy.", "r²SCAN": 29.0, "HSE06": 31.0, "PBEsol": 31.0}, {"member": "a charge of 0", "note": "It's at 2b (0.3333, 0.6667, 0.4381). In r²SCAN the guest has moved 1.1 Å off the site of the C that it replaces, so it isn't a plain substitution, and is more like an interstitial beside a vacancy.", "r²SCAN": 23.0, "HSE06": 23.0, "PBEsol": 21.0}], "agreement": {"margin": 2.0, "all methods": {"on_each_member's_sign": {"agree": 2, "disagree": 0}, "on_each_pair's_order": {"agree": 1, "disagree": 0}}, "HSE06 against r²SCAN": {"on_each_member's_sign": {"agree": 2, "disagree": 0}, "on_each_pair's_order": {"agree": 1, "disagree": 0}, "mean_difference": 1.0, "mean_absolute_difference_as_percent_of_the_mean_size": 3.8, "mean_absolute_difference_in_changes_between_members_as_percent_of_their_mean_size": 33.3}, "PBEsol against r²SCAN": {"on_each_member's_sign": {"agree": 2, "disagree": 0}, "on_each_pair's_order": {"agree": 1, "disagree": 0}, "mean_difference": 0.0, "mean_absolute_difference_as_percent_of_the_mean_size": 7.7, "mean_absolute_difference_in_changes_between_members_as_percent_of_their_mean_size": 66.7}}}]}